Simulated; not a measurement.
{"formula": "UCr2Al20", "space_group": "Fd-3m", "property": "magnetic ground state among collinear orders", "method": {"name": "r²SCAN", "program": "dft", "known_error": "On compounds of Ce, Yb and the actinides in our tests, it told rightly whether a magnet has a net moment or is an antiferromagnet in 29 of 41, and gave moments to 30 of 43 that have no magnetic order."}, "notes": ["The moments are spins alone, and a site's is that within a sphere whose radius is about 0.4 of its atom's shortest bond.", "A label such as Al3 counts that element's sites, in the structure's order.", "The values with spin–orbit coupling rest on a further run, with no atom moved and the spins started along c. All the others leave it out. A small change in an actinide's spin doesn't show that the coupling matters little.", "The polarisation is averaged over about 0.1 eV.", "Moments that are too large can reverse the polarisation's sign, as they do in iron.", "A partly filled 5f shell has several states in r²SCAN, and a calculation can end in one that is up to 0.1 eV per atom above the lowest, with another gap and another ranking of the magnetic orders. In our tests, r²SCAN's volumes for metals with moments on uranium ran from 4% too small to 7% too large.", "The moments on uranium are the spins alone, without the orbital moment, which opposes the spin and is usually as large or larger. The real moments on uranium, and their order, may be quite different, and in many such metals they vanish.", "In our tests r²SCAN made most magnetic metals' net moments too large, a few by over half. A weak moment can be several times too large, and even a large one may not be real.", "DFT can miss strong correlation in the 5f bands of uranium, so the real states at the Fermi level may be quite different."], "caution": "Some of these results are doubtful; see the notes after them.", "values": {"magnetic_order": "ferromagnetic", "kind_of_order_is_decided_in_this_method": true, "net_moment_μB_per_formula_unit": 5.65, "magnetisation_T": 0.18, "site_moments_μB": {"U": 2.12, "Cr": 1.8, "Al3": -0.03}, "spin_polarisation_at_fermi_level_percent": 18, "with_spin_orbit": {"sizes_of_spin_moments_μB": {"U": 1.93, "Cr": 1.84}, "net_spin_moment_μB_per_formula_unit": 5.65}, "without_it_on_the_same_k_points": {"sizes_of_spin_moments_μB": {"U": 2.16, "Cr": 1.84}, "net_spin_moment_μB_per_formula_unit": 5.9}, "list_of_orders": [{"order": "parallel spins", "energy_meV_per_magnetic_atom": 0}, {"order": "spins opposed in none of the Cr–Cr pairs at 5.06 Å, half of the Cr–U pairs at 5.94 Å and all of the U–U pairs at 6.20 Å", "energy_meV_per_magnetic_atom": 16.9}, {"order": "Cr opposed to U (spins opposed in none of the Cr–Cr pairs at 5.06 Å, all of the Cr–U pairs at 5.94 Å and none of the U–U pairs at 6.20 Å)", "energy_meV_per_magnetic_atom": 56}]}, "structure": {"origin_choice": 2, "cell": {"a": 14.32}, "sites": [["U", "8a", 0.125, 0.125, 0.125], ["Cr", "16d", 0.5, 0.5, 0.5], ["Al", "16c", 0, 0, 0], ["Al", "48f", 0.4889, 0.125, 0.125], ["Al", "96g", 0.0589, 0.0589, 0.3254]], "relaxed_in": "r²SCAN", "starting_structure": "a calculated one from the Materials Project"}, "ground_state": {"method": "r²SCAN", "program": "dft", "energy_above_hull_meV_per_atom": 0}, "notes_on_the_results": {"notes": ["By their coarse meshes of k-points, the list's energies can be several meV off.", "Learned potentials relaxed some other structures of this formula and put them higher, and DFT didn't calculate them, so one may still be lower.", "This is the lowest state found from 14 collinear starts. The list's distances and energies, per U or Cr atom, are from rougher runs with fewer k-points, on the structure relaxed from parallel spins. With the full k-points, and relaxed only where that promised a gain, the best other state lies 11.2 meV per U or Cr atom higher. The list leaves out further states, from +68 up."]}}